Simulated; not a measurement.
{"material": "amorphous Ga₂Mg₂O₅ on GaN", "family": "amorphous insulators on GaN and silicon carbide", "design": {"channel": "GaN", "host": "Mg", "guest": "Ga", "share": 0.5, "nitrogen": 0}, "what": "one cell of amorphous Ga₂Mg₂O₅", "formula": "Ga28Mg28O70", "method": "Quenched from the melt with the learned potential PET-MAD, which also gave the vibrations, and relaxed with its cell in r²SCAN (our DFT code). The gap with vibrations is from one snapshot, so its difference from the gap at rest is noisy. A gap is at Γ. It passes over one filled level for every 20 anions, and up to as many empty ones that are spread over fewer than ten atoms. The optical permittivity is from r²SCAN in VASP.", "check_against_measurements": {"summary": "Barriers for holes were compared with 18 photoemission values from three groups, mostly of simple oxides on GaN. A change of insulator within one group's values was 0.63 eV off, against 1.03 eV for predicting no change, but among the metal oxides alone it was hardly better than predicting no change. Barriers for electrons failed the same check (1.6 eV off, no better than no change), and oxynitrides, the interface's own dipole and the other properties are unchecked.", "properties": {"barrier for holes": {"bar": "missed, with an error in a change of 0.63 eV, where 0.5 was allowed and predicting no change gives 1.03", "least_change_taken_as_resolved": "0.65 eV"}}, "failed": {"barrier for electrons": "an error in a change of 1.63 eV, against a bar of 0.50 and 1.60 for predicting no change"}}, "caveats": ["The hybrid's gaps of these glasses can miss those of real films by about 2 eV either way. Silica's is 9.9 eV against a measured 8.9 (Afanas'ev and Stesmans, 2000), and MgO's barriers on GaN are 2.3 eV for holes and 0.1 for electrons, against a measured 1.2 and 2.8 (Supardan and colleagues, 2019)."], "caution": "Some of these results are doubtful; see the notes after them.", "quench_ps": 13.8, "partly_crystallised": false, "density_g_cm3": 3.914, "optical_permittivity_zz": 3.034, "gap_ev": {"r2scan": 3.07, "hse06": 4.169, "dielectric_dependent_pbe0": 5.68, "dielectric_dependent_pbe0_with_vibrations": 5.277}, "cations": {"Ga": {"anions_around": 4.25, "median_bond_angstrom": 1.875}, "Mg": {"anions_around": 4.607, "median_bond_angstrom": 2.009}}, "largest_force_left_ev_angstrom": 0.019, "structure_from_learned_potential": {"lattice_angstrom": [[11.711, 0.0, 0.0], [0.0, 11.711, 0.0], [0.0, 0.0, 11.711]], "sites_fractional": [["Ga", 0.1704, 0.9207, 0.4946], ["Mg", 0.9804, 0.6469, 0.5912], ["O", 0.5755, 0.3725, 0.7314], ["O", 0.9549, 0.6358, 0.9291], ["Mg", 0.6102, 0.9408, 0.209], ["Ga", 0.2305, 0.6607, 0.4503], ["O", 0.2223, 0.4445, 0.1499], ["Ga", 0.2238, 0.0829, 0.6727], ["Mg", 0.9556, 0.9278, 0.6281], ["O", 0.0992, 0.2307, 0.1951], ["O", 0.2782, 0.7995, 0.5188], ["O", 0.6658, 0.6031, 0.324], ["Mg", 0.9467, 0.4774, 0.8679], ["O", 0.0298, 0.8954, 0.1212], ["Ga", 0.1663, 0.1526, 0.0794], ["O", 0.2023, 0.9249, 0.3361], ["Ga", 0.1561, 0.4213, 0.5206], ["O", 0.0645, 0.0877, 0.9767], ["Ga", 0.5689, 0.3261, 0.1454], ["Mg", 0.4139, 0.3804, 0.4228], ["O", 0.9049, 0.6714, 0.4493], ["O", 0.6254, 0.7787, 0.1342], ["Mg", 0.6811, 0.8448, 0.9739], ["O", 0.4617, 0.0791, 0.9276], ["O", 0.0058, 0.3625, 0.5316], ["O", 0.4412, 0.2166, 0.4735], ["O", 0.7212, 0.8259, 0.4363], ["Mg", 0.4152, 0.1066, 0.091], ["Ga", 0.4604, 0.4423, 0.8028], ["Mg", 0.9069, 0.7829, 0.8622], ["O", 0.4463, 0.9233, 0.1758], ["Mg", 0.9324, 0.2568, 0.1748], ["O", 0.7665, 0.4425, 0.8951], ["O", 0.8647, 0.1176, 0.1191], ["O", 0.8935, 0.2203, 0.3336], ["Ga", 0.791, 0.6492, 0.7141], ["Ga", 0.4548, 0.5736, 0.5584], ["O", 0.6939, 0.59, 0.6165], ["O", 0.7326, 0.3144, 0.1369], ["Ga", 0.7192, 0.6667, 0.1973], ["O", 0.5109, 0.9646, 0.541], ["O", 0.7829, 0.0428, 0.5227], ["Ga", 0.7849, 0.1284, 0.6557], ["Mg", 0.8125, 0.0827, 0.3541], ["Ga", 0.8685, 0.8067, 0.3798], ["O", 0.8486, 0.8416, 0.0044], ["O", 0.7008, 0.9846, 0.08], ["Ga", 0.1306, 0.9411, 0.9977], ["O", 0.362, 0.1196, 0.2717], ["Ga", 0.4303, 0.9255, 0.8747], ["O", 0.3725, 0.095, 0.7138], ["Mg", 0.4151, 0.6871, 0.8278], ["O", 0.529, 0.3445, 0.2949], ["O", 0.9899, 0.3213, 0.8014], ["O", 0.3848, 0.8361, 0.7362], ["O", 0.0098, 0.4355, 0.3073], ["Mg", 0.0478, 0.9235, 0.2843], ["O", 0.265, 0.9452, 0.8932], ["Ga", 0.1139, 0.6578, 0.9165], ["O", 0.6405, 0.0447, 0.3398], ["Ga", 0.4605, 0.7706, 0.114], ["O", 0.2287, 0.6882, 0.8091], ["O", 0.3326, 0.5412, 0.4593], ["O", 0.9029, 0.7683, 0.6911], ["Ga", 0.4271, 0.8374, 0.5831], ["Ga", 0.1483, 0.3631, 0.264], ["O", 0.7353, 0.6973, 0.8541], ["Mg", 0.5191, 0.1696, 0.3253], ["Ga", 0.6062, 0.075, 0.8523], ["O", 0.0762, 0.8282, 0.8905], ["O", 0.5011, 0.3892, 0.0296], ["Mg", 0.49, 0.1272, 0.6064], ["O", 0.51, 0.717, 0.5325], ["O", 0.6331, 0.1268, 0.704], ["O", 0.3383, 0.3597, 0.8564], ["O", 0.5972, 0.9211, 0.8487], ["O", 0.2165, 0.3952, 0.6558], ["O", 0.1403, 0.9322, 0.6687], ["O", 0.1283, 0.4922, 0.8867], ["O", 0.9103, 0.0629, 0.7233], ["O", 0.1437, 0.6582, 0.3234], ["O", 0.9131, 0.5298, 0.7022], ["Mg", 0.2904, 0.1728, 0.4152], ["Ga", 0.8699, 0.9592, 0.1095], ["O", 0.1181, 0.6491, 0.0768], ["Mg", 0.9651, 0.7364, 0.082], ["Mg", 0.6411, 0.4483, 0.3624], ["Mg", 0.1678, 0.3439, 0.8014], ["O", 0.1709, 0.1753, 0.7846], ["O", 0.5196, 0.5681, 0.8846], ["O", 0.0122, 0.8919, 0.466], ["Mg", 0.9849, 0.6026, 0.3213], ["Mg", 0.2363, 0.6192, 0.1905], ["O", 0.7014, 0.1786, 0.9221], ["O", 0.7698, 0.4052, 0.4541], ["O", 0.949, 0.3964, 0.0596], ["O", 0.2047, 0.0767, 0.5169], ["O", 0.2338, 0.009, 0.1099], ["Mg", 0.6668, 0.6734, 0.4745], ["O", 0.2964, 0.2176, 0.0275], ["Mg", 0.0098, 0.1509, 0.8297], ["Mg", 0.6972, 0.3067, 0.8162], ["Ga", 0.7128, 0.1452, 0.0764], ["Ga", 0.3128, 0.9723, 0.2431], ["O", 0.4444, 0.7898, 0.9597], ["O", 0.7905, 0.2917, 0.6674], ["Mg", 0.6725, 0.4201, 0.5977], ["O", 0.7223, 0.5642, 0.0752], ["Ga", 0.927, 0.3707, 0.6669], ["O", 0.1334, 0.5873, 0.5612], ["Ga", 0.7981, 0.4272, 0.0527], ["Ga", 0.6672, 0.5712, 0.9229], ["Mg", 0.3392, 0.3794, 0.0281], ["Ga", 0.211, 0.8462, 0.7831], ["O", 0.2286, 0.3382, 0.3992], ["O", 0.5658, 0.1638, 0.148], ["O", 0.3846, 0.6703, 0.1912], ["O", 0.8768, 0.7024, 0.2251], ["O", 0.3963, 0.5628, 0.7041], ["Ga", 0.6526, 0.9605, 0.4753], ["O", 0.5414, 0.4602, 0.4989], ["Mg", 0.0898, 0.4818, 0.0531], ["O", 0.8757, 0.9384, 0.2825], ["Mg", 0.3367, 0.1797, 0.8592], ["Ga", 0.9047, 0.3534, 0.4065], ["Mg", 0.2282, 0.5521, 0.7082]]}, "structure_after_r2scan": {"lattice_angstrom": [[11.295, 0.093, 0.106], [0.093, 11.635, -0.128], [0.106, -0.128, 12.119]], "sites_fractional": [["Ga", 0.163, 0.9247, 0.4924], ["Mg", 0.9514, 0.6441, 0.5937], ["O", 0.5932, 0.3974, 0.7332], ["O", 0.9751, 0.6209, 0.9161], ["Mg", 0.6114, 0.9451, 0.1959], ["Ga", 0.2179, 0.6677, 0.4501], ["O", 0.2422, 0.4697, 0.1844], ["Ga", 0.2313, 0.0724, 0.6759], ["Mg", 0.9794, 0.9168, 0.6864], ["O", 0.1029, 0.2775, 0.1696], ["O", 0.2766, 0.8032, 0.5151], ["O", 0.657, 0.6046, 0.3293], ["Mg", 0.9243, 0.4659, 0.8789], ["O", 0.0116, 0.8834, 0.0915], ["Ga", 0.1705, 0.1672, 0.078], ["O", 0.1847, 0.9389, 0.3396], ["Ga", 0.1618, 0.4294, 0.5273], ["O", 0.0646, 0.1083, 0.9751], ["Ga", 0.5738, 0.3278, 0.154], ["Mg", 0.4136, 0.372, 0.4292], ["O", 0.8895, 0.6804, 0.4487], ["O", 0.6105, 0.7781, 0.1469], ["Mg", 0.6595, 0.8127, 0.9555], ["O", 0.4747, 0.0713, 0.9246], ["O", 0.0151, 0.3569, 0.5384], ["O", 0.4437, 0.2094, 0.4764], ["O", 0.7334, 0.8456, 0.4648], ["Mg", 0.4262, 0.1075, 0.0822], ["Ga", 0.4461, 0.4412, 0.7671], ["Mg", 0.9256, 0.7667, 0.8596], ["O", 0.4478, 0.954, 0.1452], ["Mg", 0.9261, 0.2562, 0.1703], ["O", 0.75, 0.4276, 0.9099], ["O", 0.8654, 0.0992, 0.1263], ["O", 0.9129, 0.2187, 0.3271], ["Ga", 0.7598, 0.639, 0.7312], ["Ga", 0.4706, 0.5826, 0.5442], ["O", 0.6917, 0.5967, 0.606], ["O", 0.7448, 0.3113, 0.1438], ["Ga", 0.7074, 0.6599, 0.1998], ["O", 0.5033, 0.9706, 0.5391], ["O", 0.7604, 0.0835, 0.5081], ["Ga", 0.7894, 0.1326, 0.6475], ["Mg", 0.821, 0.0839, 0.3477], ["Ga", 0.8927, 0.8394, 0.4282], ["O", 0.8306, 0.8081, 0.9877], ["O", 0.6953, 0.9778, 0.0586], ["Ga", 0.1182, 0.9545, 0.9858], ["O", 0.3555, 0.1107, 0.2767], ["Ga", 0.439, 0.9242, 0.8594], ["O", 0.3841, 0.0696, 0.7225], ["Mg", 0.4715, 0.6837, 0.8172], ["O", 0.5296, 0.343, 0.2978], ["O", 0.0017, 0.3317, 0.8023], ["O", 0.392, 0.8224, 0.7367], ["O", 0.0169, 0.4443, 0.3248], ["Mg", 0.0573, 0.9469, 0.236], ["O", 0.2699, 0.9297, 0.9096], ["Ga", 0.1397, 0.6089, 0.9267], ["O", 0.6415, 0.0381, 0.3274], ["Ga", 0.4495, 0.798, 0.1029], ["O", 0.208, 0.6811, 0.8093], ["O", 0.3267, 0.5468, 0.4681], ["O", 0.878, 0.7564, 0.7085], ["Ga", 0.4267, 0.8397, 0.5827], ["Ga", 0.1629, 0.3785, 0.2793], ["O", 0.6583, 0.6553, 0.8533], ["Mg", 0.5159, 0.1641, 0.3234], ["Ga", 0.625, 0.0652, 0.8502], ["O", 0.0519, 0.8758, 0.8596], ["O", 0.5236, 0.3905, 0.031], ["Mg", 0.4926, 0.127, 0.6113], ["O", 0.5166, 0.7263, 0.5165], ["O", 0.6359, 0.1387, 0.7148], ["O", 0.3618, 0.3278, 0.8278], ["O", 0.6117, 0.912, 0.8282], ["O", 0.2228, 0.42, 0.663], ["O", 0.1617, 0.9273, 0.6775], ["O", 0.1871, 0.455, 0.9334], ["O", 0.9107, 0.0696, 0.7249], ["O", 0.1311, 0.6731, 0.3286], ["O", 0.8941, 0.5244, 0.7112], ["Mg", 0.2879, 0.1617, 0.4195], ["Ga", 0.858, 0.944, 0.0696], ["O", 0.1216, 0.6381, 0.0759], ["Mg", 0.9585, 0.7108, 0.0717], ["Mg", 0.6452, 0.4474, 0.3683], ["Mg", 0.1845, 0.3435, 0.7976], ["O", 0.1777, 0.173, 0.782], ["O", 0.4526, 0.5387, 0.8993], ["O", 0.0092, 0.8808, 0.5261], ["Mg", 0.9693, 0.6097, 0.3211], ["Mg", 0.2285, 0.643, 0.1984], ["O", 0.7173, 0.1725, 0.9217], ["O", 0.7786, 0.4052, 0.4541], ["O", 0.9466, 0.4063, 0.0491], ["O", 0.2048, 0.0762, 0.5275], ["O", 0.1922, 0.0153, 0.1289], ["Mg", 0.6955, 0.6848, 0.4698], ["O", 0.309, 0.2201, 0.0215], ["Mg", 0.0111, 0.16, 0.8286], ["Mg", 0.6954, 0.2965, 0.8107], ["Ga", 0.7169, 0.1429, 0.0708], ["Ga", 0.3064, 0.9593, 0.2353], ["O", 0.4731, 0.7903, 0.9534], ["O", 0.7975, 0.2934, 0.6671], ["Mg", 0.6842, 0.4239, 0.5955], ["O", 0.6855, 0.5545, 0.0821], ["Ga", 0.9354, 0.3725, 0.671], ["O", 0.118, 0.5952, 0.5582], ["Ga", 0.7909, 0.4336, 0.0606], ["Ga", 0.6073, 0.5169, 0.9463], ["Mg", 0.3561, 0.3945, 0.9833], ["Ga", 0.2107, 0.8405, 0.7938], ["O", 0.2332, 0.3348, 0.41], ["O", 0.5704, 0.167, 0.1463], ["O", 0.324, 0.7793, 0.1933], ["O", 0.8705, 0.663, 0.1993], ["O", 0.4136, 0.5778, 0.6899], ["Ga", 0.6467, 0.9745, 0.4682], ["O", 0.5423, 0.4495, 0.5015], ["Mg", 0.1068, 0.4516, 0.0807], ["O", 0.9059, 0.937, 0.3117], ["Mg", 0.3436, 0.1651, 0.858], ["Ga", 0.919, 0.3479, 0.4105], ["Mg", 0.24, 0.5849, 0.6785]]}, "notes_on_the_results": {"known_limit": "Against 12 measured cases on GaN and SiC, ten of this method's conduction edges were within about 0.8 eV, as often high as low. MgO's was about 3 eV too low, and that of an oxide of Al and Ti 1.5 eV too high. So a change in the barrier for electrons between insulators was no better than predicting none. "}, "run_times": ["r²SCAN and HSE06 on the channel's crystal in our DFT code (4 atoms): 11 s on 16 vCPUs (Intel Xeon).", "melt, quench and vibrations of the glass with PET-MAD, 6 runs (126 atoms): 2,463 to 2,593 s each on 4 vCPUs (AMD EPYC).", "r²SCAN relaxation of the glass in our DFT code, 6 runs (126 atoms): 100 to 519 s each on 16 vCPUs (AMD EPYC).", "levels of the glass in our DFT code, once with HSE06 and twice with dielectric-dependent PBE0, 6 runs (126 atoms): 366 to 614 s each on 16 vCPUs (AMD EPYC, Intel Xeon).", "melt and quench of the insulator on the channel with PET-MAD, 10 runs (312 atoms): 720 to 2,148 s each on 16 vCPUs (AMD EPYC, Intel Xeon).", "r²SCAN relaxation of the stack in our DFT code, 10 runs (402 atoms): 338 to 691 s each on 16 vCPUs (AMD EPYC, Intel Xeon)."]}